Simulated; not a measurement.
{"formula": "Nb2CrMn", "space_group": "P4/mmm", "property": "electric field gradients and quadrupole couplings", "method": {"name": "r²SCAN", "program": "dft", "known_error": "In our tests on 74 crystals, none a known magnet or with a U, 83 quadrupole couplings lay typically 10% from the measured ones, but small ones can be far off, and in four salts with nearly degenerate d orbitals Fe's Mössbauer splittings were mostly 1.6 to 3 times too large."}, "notes": ["The gradients are for atoms at rest. Vzz is the tensor's principal value of largest size. A coupling is the size of eQVzz/h, for the isotope's tabulated quadrupole moment Q (Stone, IAEA, INDC(NDS)-0833, 2021).", "The gradients are those of the magnetic state, whose order, uneven filling of the orbitals or slight distortion can give a site a gradient or an asymmetry that the structure's symmetry forbids. Where it makes a site's atoms differ, the largest is given. An NQR line leaves out the hyperfine field of that order, which would split it.", "The remaining notes are on the crystal's structure and ground state.", "r²SCAN puts the magnetic metals Cr, Fe and Co too low in energy beside many of their compounds, so one that has been made can seem unstable, most of all where that element is among its competing phases.", "r²SCAN can give a metal moments that are too large, or that the real one lacks, and can choose the wrong order."], "caution": "Some of these results are doubtful; see the notes after them.", "values": {"sites": {"Nb": {"Vzz_1e21_V_per_m2": 0.85, "asymmetry": 0.46, "Vzz_axis": "at right angles to c", "isotope": "93Nb", "quadrupole_coupling_size_MHz": 6.58, "highest_NQR_line_MHz": 1.08}, "Cr": {"Vzz_1e21_V_per_m2": -0.57, "asymmetry": 0.0, "isotope": "53Cr", "quadrupole_coupling_size_MHz": 2.08, "highest_NQR_line_MHz": 1.04}, "Mn": {"Vzz_1e21_V_per_m2": 0.87, "asymmetry": 0.0, "isotope": "55Mn", "quadrupole_coupling_size_MHz": 6.95, "highest_NQR_line_MHz": 2.09}}}, "structure": {"cell": {"a": 4.346, "c": 3.074}, "sites": [["Nb", "2e", 0, 0.5, 0.5], ["Cr", "1a", 0, 0, 0], ["Mn", "1c", 0.5, 0.5, 0]], "relaxed_in": "r²SCAN", "starting_structure": "a calculated one from the Alexandria database"}, "ground_state": {"method": "r²SCAN", "program": "dft", "energy_above_hull_meV_per_atom": 103, "magnetic_order": "ferromagnetic"}, "notes_on_the_results": {"notes": ["By Löwdin's projections, Nb's d orbitals hold 4.35 electrons, and dxy + dx²−y² − (dxz + dyz)/2 − dz² is −0.05, with z along the axis of Vzz. These counts move charge from anions to cations, so they compare only between sites with like neighbours, and to about 0.03 electron. A positive imbalance makes Vzz more positive, but uneven p orbitals, which aren't counted, often outweigh it.", "At Cr and Mn, a coarser mesh of k-points may change the gradient by up to a quarter, or by 0.04 × 10²¹ V/m² where it is small."]}, "run_times": {"this_property": ["r²SCAN single point with electric field gradients, 2 runs (4 atoms, spin-polarised): 47 s (6,664 k-points) and 74 s (16,848 k-points) on 16 vCPUs (Intel Xeon).", "r²SCAN single point (4 atoms, 3,584 k-points, spin-polarised): 1.8 min on 4 vCPUs (Intel Xeon).", "Together these used 39 vCPU-minutes."]}}